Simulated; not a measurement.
{"formula": "K2Mo2O3(O2)4·4H2O", "space_group": "P-1", "property": "relaxed structure and formation energy", "method": {"name": "r²SCAN", "program": "dft", "known_error": "On oxides and halides in our tests, it missed measured formation enthalpies by 0.07 eV per atom and volumes by 1% on average. Its competing phases and elements may have used any of our builds. Put on one zero, their energies agreed within 0.13 meV per atom in nine of ten, but about one magnetic run in fifty ended in another state."}, "notes": ["A learned potential took the relaxation's first steps, and DFT finished it. No distortion of lower symmetry was looked for, except any that an order of spins or orbitals brings, so the crystal may be unstable against one.", "The hull is built from a list of measured and predicted phases of these elements, in the same method. Most of those were relaxed by a learned potential and then loosely by DFT, which in a few left the potential's cell as it was.", "In our tests the cohesive energies of 22 transition metals missed by 0.4 eV per atom on average, and a compound carries its elements' errors in proportion.", "The formation energy leaves out zero-point energy, which matters with so much hydrogen.", "A label such as K1 counts that element's sites, in the structure's order.", "The formation energy is relative to bcc K, bcc Mo, O₂ molecules and H₂ molecules.", "Our list of phases has no other structure of this formula, so none was compared.", "The gap in r²SCAN is typically 20 to 30% too narrow, by our tests."], "structure": {"cell": {"a": 6.277, "b": 9.724, "c": 11.197, "alpha": 77.85, "beta": 80.02, "gamma": 73.05}, "sites": [["K", "2i", 0.2182, 0.1185, 0.3657], ["K", "2i", 0.2508, 0.2365, 0.0059], ["Mo", "2i", 0.1496, 0.0286, 0.7714], ["Mo", "2i", 0.1931, 0.6056, 0.2104], ["O", "2i", 0.0116, 0.4926, 0.8293], ["O", "2i", 0.0335, 0.2165, 0.8239], ["O", "2i", 0.0545, 0.1206, 0.6104], ["O", "2i", 0.0619, 0.0498, 0.1654], ["O", "2i", 0.1558, 0.5726, 0.367], ["O", "2i", 0.1617, 0.6499, 0.6064], ["O", "2i", 0.2044, 0.9743, 0.6095], ["O", "2i", 0.217, 0.4145, 0.173], ["O", "2i", 0.2383, 0.6481, 0.9832], ["O", "2i", 0.3433, 0.9779, 0.902], ["O", "2i", 0.4086, 0.8664, 0.824], ["O", "2i", 0.4153, 0.7194, 0.171], ["O", "2i", 0.4322, 0.2881, 0.4503], ["O", "2i", 0.4533, 0.1317, 0.6769], ["O", "2i", 0.4804, 0.4369, 0.8204], ["H", "2i", 0.1462, 0.5745, 0.6775], ["H", "2i", 0.1425, 0.6156, 0.5347], ["H", "2i", 0.2984, 0.7264, 0.932], ["H", "2i", 0.3045, 0.5638, 0.9427], ["H", "2i", 0.3278, 0.3839, 0.4366], ["H", "2i", 0.4189, 0.6936, 0.5753], ["H", "2i", 0.4319, 0.1953, 0.5959], ["H", "2i", 0.4961, 0.1875, 0.7273]], "relaxed_in": "r²SCAN", "before_relaxation": {"source": "a calculated one from the Materials Project", "space_group": "P-1", "cell": {"a": 6.433, "b": 9.882, "c": 11.428, "alpha": 77.6, "beta": 79.82, "gamma": 73.59}, "sites": [["K", "2i", 0.2198, 0.1223, 0.3657], ["K", "2i", 0.2502, 0.2341, 0.0063], ["Mo", "2i", 0.1491, 0.0297, 0.7701], ["Mo", "2i", 0.1916, 0.6064, 0.2093], ["O", "2i", 0.0203, 0.4931, 0.8206], ["O", "2i", 0.0326, 0.2166, 0.8223], ["O", "2i", 0.0556, 0.1202, 0.6094], ["O", "2i", 0.0635, 0.0492, 0.1668], ["O", "2i", 0.1629, 0.5722, 0.3665], ["O", "2i", 0.1751, 0.6519, 0.5958], ["O", "2i", 0.2007, 0.9742, 0.6091], ["O", "2i", 0.2057, 0.4153, 0.1746], ["O", "2i", 0.2271, 0.6504, 0.983], ["O", "2i", 0.3377, 0.9776, 0.9018], ["O", "2i", 0.4, 0.8646, 0.8267], ["O", "2i", 0.4174, 0.7188, 0.1696], ["O", "2i", 0.4247, 0.2923, 0.4574], ["O", "2i", 0.4518, 0.1317, 0.6769], ["O", "2i", 0.4848, 0.4369, 0.8243], ["H", "2i", 0.1561, 0.5751, 0.6646], ["H", "2i", 0.1559, 0.6218, 0.5226], ["H", "2i", 0.2875, 0.7289, 0.9316], ["H", "2i", 0.2936, 0.5666, 0.9434], ["H", "2i", 0.3219, 0.3869, 0.4412], ["H", "2i", 0.4275, 0.6888, 0.5679], ["H", "2i", 0.4278, 0.1981, 0.5973], ["H", "2i", 0.495, 0.1857, 0.7279]]}}, "values": {"formation_energy_eV_per_atom": -1.277, "energy_above_hull_meV_per_atom": 109, "cohesive_energy_eV_per_atom": 4.03, "band_gap_eV": 2.83, "gap_is_direct": true, "least_direct_gap_eV": 2.83, "density_g_per_cm3": 2.71, "volume_Å3_per_atom": 11.75, "magnetic_order": "none", "dimensions_of_bonding": 3, "is_polar": false, "nearest_neighbours_Å": {"O–H": 0.97, "O–O": 1.46, "Mo–O": 1.7, "K–O": 2.65}, "neighbours": {"K1": "10 O at 2.76 to 3.21 Å [1 more O at 3.52 Å]", "K2": "10 O at 2.65 to 3.02 Å [1 more O at 3.39 Å]", "Mo1": "7 O (1 at 1.70, 5 at 1.93 to 1.98 and 1 at 2.39 Å)", "Mo2": "6 O (1 at 1.70 and 5 at 1.91 to 1.96 Å) [1 more O at 2.47 Å]", "O1 and O15": "1 O at 1.46 Å, 1 Mo at 1.95 to 1.96 Å (O–O–Mo 68°) and 1 K at 3.01 to 3.02 Å", "O2": "2 Mo at 1.91 and 1.93 Å (140° apart) and 1 K at 2.71 Å", "O3 and O8": "1 O at 1.46 Å, 1 Mo at 1.95 Å (O–O–Mo 68 to 69°) and 2 K (1 at 2.75 to 2.76 and 1 at 3.21 Å)", "O4": "1 Mo at 1.70 Å and 2 K at 2.65 and 2.87 Å", "O5": "1 Mo at 1.70 Å", "O6, O9 and O13": "2 H at 0.97 to 0.98 Å (104 to 107° apart) and 1 K at 2.79 to 2.94 Å", "O7, O10 and O11": "1 O at 1.46 Å, 1 Mo at 1.94 to 1.98 Å (O–O–Mo 67 to 69°) and 2 K at 2.79 to 2.99 Å", "O12": "1 O at 1.46 Å, 1 Mo at 1.96 Å (O–O–Mo 68°) and 1 K at 2.69 Å", "O14": "2 H at 0.98 and 0.99 Å (106° apart), 1 Mo at 2.39 Å and 1 K at 2.76 Å", "H1, H2, H3, H5 and H8": "1 O at 0.97 to 0.98 Å, facing 1 O at 1.83 to 1.99 Å (O–H···O 156 to 176°)", "H4": "1 O at 0.97 Å, facing 1 O at 2.00 Å (O–H···O 162°)", "H6 and H7": "1 O at 0.98 to 0.99 Å, facing 1 O at 1.69 to 1.75 Å (O–H···O 172 to 173°)"}, "shortest_distances_of_other_pairs_Å": {"Mo–Mo": 3.61, "K–Mo": 3.72, "K–K": 3.94}, "lowest_mixture_of_other_formulas": [{"formula": "H2O", "space_group": "Cmc2_1", "share_of_atoms": 0.444, "formation_energy_eV_per_atom": -1.045, "structure_is_from": "the Materials Project"}, {"formula": "K2Mo2O7", "space_group": "P-1", "share_of_atoms": 0.407, "formation_energy_eV_per_atom": -2.25, "structure_is_from": "the Materials Project"}, {"formula": "O2", "space_group": "C2/m", "share_of_atoms": 0.148, "formation_energy_eV_per_atom": -0.028, "structure_is_from": "the Materials Project"}], "energy_above_that_mixture_meV_per_atom": 109}, "notes_on_the_results": {"notes": ["Through its 7 O, Mo1 shares a corner with 1 Mo. Through its 6 O, Mo2 shares a corner with 1 Mo (Mo–O–Mo 140°). That count leaves out K.", "The relaxed crystal is itself among the listed phases, one from the Materials Project, and the Materials Project or the COD lists a sample in its space group.", "No moments survive from a start with parallel spins.", "The band gap is direct, at a point near k = (0.33, 0, −0.33). The valence bands are as high at the zone-boundary point k = (0.5, 0.5, 0.5), to within 0.01 eV. The conduction bands are as low at the zone-boundary point k = (0.5, 0, 0), to within 0.01 eV. Here k is in the reciprocal axes of the conventional cell."]}, "run_times": {"relaxation_and_ground_state": ["The learned potential PET-MAD, first guess at the structure, which DFT may not use (54 atoms): 15 s on 4 vCPUs (Intel Xeon).", "r²SCAN single point, 2 runs (54 atoms): 19 s (18 k-points, spin-polarised) and 33 s (72 k-points) on 16 vCPUs (AMD EPYC).", "r²SCAN relaxation (54 atoms, 18 k-points, 8 steps): 22 s on 16 vCPUs (AMD EPYC).", "r²SCAN single point with band energies, 3 runs (54 atoms, 18 k-points): from 13 s (bands at 15 k-points) to 24 s (bands at 54 k-points) on 16 vCPUs (AMD EPYC), summing to 58 s.", "Together these used 36 vCPU-minutes."]}}